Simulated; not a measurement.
{"formula": "CuAs2O4", "space_group": "P4_2/mbc", "property": "relaxed structure and ground state", "method": {"name": "B3LYP", "program": "dft", "in_general": "The crystal is relaxed with density functional theory in a plane-wave PAW code, using B3LYP, a hybrid functional that was fitted to molecules, with a fifth of exact exchange, with spin. DFT starts from a learned potential's guess (PET-MAD or PET-OMat) where that lies near the starting structure, and from the starting structure too where the guess goes far. A few collinear magnetic orders are tried wherever a moment survives, and the relaxation keeps the starting symmetry unless such an order lowers it. All this is at 0 K, for perfectly ordered crystals, without zero-point energy, spin–orbit coupling, a Hubbard U or long-range dispersion forces. Here r²SCAN relaxes each crystal first and searches its magnetic orders. B3LYP then relaxes it again on a coarser k-mesh, and its energy is corrected to the usual mesh by the change that r²SCAN shows between the two. In HSE06, where we tested it, that leaves an error of about 2 meV per atom in an insulator, and up to 20 in a metal. Where both functionals give a crystal no moments and a gap of over 0.15 eV, and r²SCAN shows that the coarser mesh displaces its structure, that is corrected in the same way."}, "structure": {"cell": {"a": 9.199, "c": 5.631}, "sites": [["Cu", "4d", 0, 0.5, 0.25], ["As", "8h", 0.1534, 0.2157, 0], ["O", "8g", 0.2201, 0.7201, 0.25], ["O", "8h", 0.1074, 0.4032, 0]], "relaxed_in": "B3LYP", "starting_structure": "a measured one from the Crystallography Open Database", "before_relaxation": {"space_group": "P4_2/mbc", "cell": {"a": 8.592, "c": 5.573}, "sites": [["Cu", "4d", 0, 0.5, 0.25], ["As", "8h", 0.1613, 0.2008, 0], ["O", "8g", 0.2034, 0.7034, 0.25], ["O", "8h", 0.1246, 0.4029, 0]]}}, "values": {"volume_Å3_per_atom": 17.02, "density_g_per_cm3": 3.87, "formation_energy_eV_per_atom": -1.142, "band_gap_eV": 3.44, "least_direct_gap_eV": 3.52, "magnetic_order": "ferromagnetic", "net_spin_moment_μB_per_formula_unit": 1.0, "largest_atomic_spin_moment_μB": 0.73}, "measured": ["Measured at an unlisted temperature: a = 8.592 Å and c = 5.573 Å (Pertlik, Mineralogy and Petrology, 1975; COD 9009582). The relaxed volume is 15.8% larger. In the measured cell, the relaxed fractional coordinates put every atom within 0.21 Å of its measured place."], "notes_on_the_results": {"notes": ["Relaxed CuAs₂O₄: space group P4_2/mbc, 28 atoms in the primitive cell, 17.02 Å³ per atom, 3.87 g/cm³", "Neighbours: Cu has 4 O at 1.94 Å [CuO₄ square, angles 87 to 93°]. As has 3 O (1 at 1.78 and 2 at 1.83 Å) [AsO₃ trigonal pyramid]. O1 has 2 As at 1.83 Å (128° apart). O2 has 1 As at 1.78 Å and 2 Cu at 1.94 Å. The shortest Cu–Cu distance is 2.82 Å.", "The strongest bonds, judged by their lengths, form chains, and the shortest contact between those is Cu–O at 2.86 Å.", "Formation energy: −1.142 eV per atom, from fcc Cu (space group Fm-3m), grey As (space group R-3m) and O₂ molecules.", "Magnetism: undecided, since B3LYP can't rank its best parallel and opposed orders. The results here are for the one that is ferromagnetic, with a net moment of 1.00 μB per formula unit (μ₀M = 0.098 T). The moments within atomic spheres, whose radii are about 0.4 of each atom's shortest bond and so grow with it, are Cu 0.73, O2 0.12 μB. r²SCAN searched the magnetic orders from 11 collinear starts, and its best with opposed spins was then relaxed in B3LYP too. In B3LYP that lies 0.1 meV per Cu above parallel spins, which is too little to rank them. In r²SCAN itself, the best order with opposed spins lies 1.0 meV per Cu above parallel spins.", "r²SCAN had relaxed the crystal to 14.93 Å³ per atom.", "Band gap (B3LYP): 3.44 eV, indirect, from M to A. Both edges belong to the minority spin. The least direct gap within one spin is 3.52 eV, at M. On this structure r²SCAN's gap is 1.51 eV, from M to a point near k = (0.5, 0.5, 0.4), and its least direct gap within one spin is 1.54 eV. Here k is in the reciprocal axes of the conventional cell."]}, "run_times": {"this_calculation": ["r²SCAN single point, 9 runs: from 22 s (28 atoms, 8 k-points, spin-polarised) to 43 s (28 atoms, 24 k-points, spin-polarised) on 4 vCPUs (Intel Xeon), summing to 5.0 min.", "r²SCAN single point, 7 runs (spin-polarised): from 9 s (56 atoms, 8 k-points, light settings) to 36 s (56 atoms, 63 k-points) on 16 vCPUs, summing to 2.1 min.", "r²SCAN relaxation, 5 runs (spin-polarised): from 14 s (28 atoms, 128 k-points, 2 steps) to 90 s (56 atoms, 64 k-points, 6 steps) on 16 vCPUs, summing to 3.1 min.", "B3LYP single point (28 atoms, 8 k-points, spin-polarised): 37 s on 16 vCPUs (Intel Xeon).", "B3LYP single point (56 atoms, 4 k-points, spin-polarised): 58 s on 32 vCPUs (AMD EPYC).", "PBEsol+U single point, 4 runs (spin-polarised): from 19 s (28 atoms, 8 k-points) to 35 s (56 atoms, 4 k-points) on 4 vCPUs (Intel Xeon), summing to 1.9 min.", "PBEsol+U search for the lowest filling of the orbitals, 2 runs (spin-polarised, light settings): 2.1 min (56 atoms, 4 k-points) and 4.4 min (28 atoms, 8 k-points) on 4 vCPUs (Intel Xeon).", "B3LYP single point (28 atoms, 8 k-points, spin-polarised): 1.8 min on 16 vCPUs (AMD EPYC).", "B3LYP single point (56 atoms, 4 k-points, spin-polarised): 8.0 min on 32 vCPUs (Intel Xeon).", "B3LYP relaxation (28 atoms, 8 k-points, spin-polarised, 8 steps): 3.4 min on 16 vCPUs (Intel Xeon).", "B3LYP relaxation (56 atoms, 4 k-points, spin-polarised, 8 steps): 5.8 min on 32 vCPUs (Intel Xeon).", "r²SCAN single point with band energies, 2 runs (28 atoms, 80 k-points, spin-polarised): 25 s (bands at 25 k-points) and 27 s (bands at 15 k-points) on 16 vCPUs (AMD EPYC).", "B3LYP single point with band energies (28 atoms, 16 k-points, bands at 1 k-point, spin-polarised): 2.0 min on 16 vCPUs (Intel Xeon).", "Together these used 12 vCPU-hours."]}}